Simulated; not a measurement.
{"formula": "Ag2AuBr6", "space_group": "P2_1/c", "property": "relaxed structure and formation energy", "method": {"name": "r²SCAN+rVV10", "program": "dft", "known_error": "On layered crystals in our tests, it missed measured formation enthalpies by 0.08 eV per atom and volumes by 1.9% on average. Its competing phases and elements may have used any of our builds. Put on one zero, their energies agreed within 0.13 meV per atom in nine of ten, but about one magnetic run in fifty ended in another state."}, "notes": ["The values with spin–orbit coupling rest on a further run, with no atom moved. All the others leave it out.", "The hull is built from a list of measured and predicted phases of these elements, in the same method. Most of those were relaxed by a learned potential and then loosely by DFT, which in a few left the potential's cell as it was.", "In our tests the cohesive energies of 22 transition metals missed by 0.4 eV per atom on average, and a compound carries its elements' errors in proportion.", "The states at the Fermi level are averaged over about 0.1 eV.", "A label such as Br1 counts that element's sites, in the structure's order.", "The formation energy is relative to fcc Ag, fcc Au and solid Br₂.", "Our list of phases has no other structure of this formula, so none was compared."], "caution": "Some of these results are doubtful; see the notes after them.", "structure": {"cell": {"a": 6.479, "b": 6.881, "c": 12.5, "beta": 115.49}, "sites": [["Ag", "4e", 0.3425, 0.1435, 0.8301], ["Au", "2a", 0, 0, 0], ["Br", "4e", 0.1067, 0.1958, 0.4335], ["Br", "4e", 0.2148, 0.6868, 0.4116], ["Br", "4e", 0.4396, 0.0161, 0.2759]], "relaxed_in": "r²SCAN+rVV10", "before_relaxation": {"source": "a calculated one from the Alexandria database", "space_group": "P2_1/c", "cell": {"a": 7.015, "b": 7.075, "c": 12.611, "beta": 108.04}, "sites": [["Ag", "4e", 0.361, 0.1493, 0.8367], ["Au", "2a", 0, 0, 0], ["Br", "4e", 0.1169, 0.2004, 0.4383], ["Br", "4e", 0.2255, 0.6764, 0.415], ["Br", "4e", 0.4269, 0.0092, 0.2739]]}}, "values": {"formation_energy_eV_per_atom": -0.275, "energy_above_hull_meV_per_atom": 24, "cohesive_energy_eV_per_atom": 2.39, "band_gap_eV": 0.0, "states_at_fermi_level_per_eV_per_atom": 0.31, "unenhanced_sommerfeld_coefficient_mJ_per_K2_per_mol_of_atoms": 0.74, "density_g_per_cm3": 5.89, "volume_Å3_per_atom": 27.95, "magnetic_order": "none", "formation_energy_with_spin_orbit_eV_per_atom": -0.274, "band_gap_with_spin_orbit_eV": 0.0, "states_at_fermi_level_with_spin_orbit_per_eV_per_atom": 0.32, "dimensions_of_bonding": 2, "is_polar": false, "nearest_neighbours_Å": {"Au–Br": 2.46, "Ag–Br": 2.56}, "neighbours": {"Ag": "5 Br (4 at 2.56 to 2.76 and 1 at 3.28 Å) [AgBr₅ square pyramid; 1 more Br at 3.76 Å]", "Au": "6 Br (2 at 2.46, 2 at 2.48 and 2 at 3.40 Å) [AuBr₄ square]", "Br1": "1 Au at 2.46 Å and 1 Ag at 2.63 Å (Au–Br–Ag 97°)", "Br2": "1 Au at 2.48 Å and 2 Ag at 2.76 and 3.28 Å", "Br3": "2 Ag at 2.56 and 2.59 Å (141° apart) and 1 Au at 3.40 Å"}, "shortest_distances_of_other_pairs_Å": {"Ag–Au": 3.8}, "lowest_mixture_of_other_formulas": [{"formula": "AgAuBr4", "space_group": "C2/c", "share_of_atoms": 0.667, "formation_energy_eV_per_atom": -0.293, "structure_is_by_analogy": true}, {"formula": "Ag3Br4", "space_group": "C2/m", "share_of_atoms": 0.259, "formation_energy_eV_per_atom": -0.397, "structure_is_by_analogy": true}, {"formula": "Br2", "share_of_atoms": 0.074}], "energy_above_that_mixture_meV_per_atom": 24}, "notes_on_the_results": {"notes": ["DFT reaches this structure both by itself and after a learned potential has taken the relaxation's first steps. No distortion of lower symmetry was looked for, except any that an order of spins or orbitals brings, so the crystal may be unstable against one.", "Through its 5 Br, Ag shares edges with 1 Ag and 2 Au, and corners with 2 Ag (Ag–Br–Ag 141°) and 1 Au. Through its 6 Br, Au shares edges with 4 Ag, and corners with 2 Ag.", "The strongest bonds, judged by their lengths, form layers, and the shortest contact between those is Ag–Br at 3.28 Å.", "No lower state came from starting with parallel or opposed spins.", "In our runs, under 1% of the halogen-rich crystals that began from a measured structure were metals without moments. So the real crystal may distort, split its valences or take moments, and have a gap, though HSE06 seldom opened one in such a metal's own structure."]}, "run_times": {"relaxation_and_ground_state": ["The learned potential PET-MAD, first guess at the structure, which DFT may not use (18 atoms): 12 s on 4 vCPUs (AMD EPYC).", "r²SCAN+rVV10 single point (18 atoms, 24 k-points, spin-polarised): 66 s on 4 vCPUs (AMD EPYC 9R45).", "r²SCAN+rVV10 relaxation, 3 runs (18 atoms): from 31 s (36 k-points, 4 steps) to 76 s (80 k-points, 8 steps) on 4 vCPUs (Intel Xeon 6975P-C), summing to 2.3 min.", "r²SCAN+rVV10 relaxation (18 atoms, 180 k-points, 2 steps): 3 s on one H100 GPU.", "r²SCAN+rVV10 single point, 16 runs: from 18 s (18 atoms, 36 k-points, light settings) to 2.5 min (36 atoms, 24 k-points, spin-polarised, light settings) on 4 vCPUs, summing to 13 min.", "r²SCAN+rVV10 single point with band energies (18 atoms, 90 k-points, bands at 162 k-points): 17 s on 16 vCPUs (AMD EPYC).", "r²SCAN+rVV10 single point with density of states (18 atoms, 54 k-points, 432-point k-mesh for the density of states): 33 s on 4 vCPUs (AMD EPYC 9R45).", "r²SCAN+rVV10+SOC single point with density of states (18 atoms, 54 k-points, 432-point k-mesh for the density of states): 97 s on 16 vCPUs (Intel Xeon).", "Together these used 1.7 vCPU-hours and 3 s of an H100."]}}